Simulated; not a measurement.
{"formula": "Cs2KYBr6", "space_group": "P2_1/c", "property": "effective masses", "method": {"name": "r²SCAN+rVV10 without spin–orbit coupling or phonons, as the bare bands' conductivity masses, averaged over each edge's carriers at 300 K", "program": "The DFT code and BoltzTraP2 26.3.1"}, "notes": ["A carrier's mass is the harmonic mean over directions.", "The distance to the next band is the least at one k-point, among the states within 0.1 eV of the edge.", "Spin–orbit coupling splits a degenerate valence top, and can make the holes' density-of-states mass lighter.", "Coordinates of k are in the reciprocal axes of the conventional cell.", "The remaining notes are on the crystal's structure and ground state.", "The gap of a halide in r²SCAN+rVV10 is typically 25 to 35% too narrow, by our tests."], "caution": "Some of these results are doubtful; see the notes after them.", "structure": {"cell": {"a": 7.962, "b": 8.353, "c": 14.147, "beta": 124.52}, "sites": [["Cs", "4e", 0.271, 0.0617, 0.7512], ["K", "2a", 0, 0, 0], ["Y", "2d", 0.5, 0, 0.5], ["Br", "4e", 0.2001, 0.0076, 0.2653], ["Br", "4e", 0.2444, 0.6823, 0.0333], ["Br", "4e", 0.3509, 0.2181, 0.0323]], "relaxed_in": "r²SCAN+rVV10", "starting_structure": "a calculated one from the Alexandria database"}, "values": {"electron_mass_mₑ": 3.0, "electron_masses_by_direction_mₑ": {"normal to the ab plane": 2.1, "along b": 3.5, "along a": 4.4}, "electron_density_of_states_mass_mₑ": 3.7, "effective_density_of_conduction_states_at_300_K_per_cm3": 1.8e+20, "conduction_bottom_at": "Γ", "distance_to_the_next_conduction_band_eV": 0.0, "hole_mass_mₑ": 11, "hole_masses_by_direction_mₑ": {"at 4° from the normal to the ab plane": 8.6, "along b": 12, "at 4° from a": 15}, "hole_density_of_states_mass_mₑ": 14, "effective_density_of_valence_states_at_300_K_per_cm3": 1.3e+21, "valence_top_at": "zone-boundary point k = (0.5, 0.5, −0.5)", "distance_to_the_next_valence_band_eV": 0.0}, "ground_state": {"method": "r²SCAN+rVV10", "program": "dft", "energy_above_hull_meV_per_atom": 10, "magnetic_order": "none"}, "notes_on_the_results": {"notes": ["Two bands meet at the valence top, to within 5 meV.", "With spin–orbit coupling the valence top is at Γ, so the holes' masses may differ from these."], "on_the_method": {"known_error": "We have no test on bands as narrow as its electrons' and holes', whose masses depend strongly on the functional, and whose real carriers often hop as small polarons."}}, "run_times": {"this_property": ["r²SCAN+rVV10 single point with band energies, 5 runs (20 atoms, 18 k-points): from 30 s (bands at 179 k-points) to 2.2 min (bands at 320 k-points) on 16 vCPUs (Intel Xeon), summing to 5.4 min.", "r²SCAN+rVV10 single point with band energies (20 atoms, 18 k-points, bands at 1 k-point): 30 s on 4 vCPUs (Intel Xeon).", "BoltzTraP2, band interpolation and Boltzmann transport (20 atoms, 22 bands, 424 irreducible k-points): 7 s on 4 vCPUs (Intel Xeon).", "Together these used 89 vCPU-minutes."]}}